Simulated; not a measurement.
{"formula": "FrCoAlF6", "space_group": "Imma", "property": "magnetic ground state among collinear orders", "method": {"name": "r²SCAN+U (U = 2.3 eV on Co)", "program": "dft", "known_error": "On oxides and halides with a U in our tests, it told rightly whether a magnet has a net moment or is an antiferromagnet in 158 of 184, missed measured ordered moments by 0.3 μB on average, and gave an order to 10 of 11 that really have none."}, "notes": ["The moments are spins alone, and a site's is that within a sphere whose radius is about 0.4 of its atom's shortest bond.", "The values with spin–orbit coupling rest on a further run, with no atom moved and the spins started along c. All the others leave it out.", "Nearly all the compounds of Fr from which the hull is built are copies of like elements' compounds, so a missing competing phase is likelier than usual.", "In our tests on five chlorides and bromides, the gap in r²SCAN with a U was up to 1.5 eV too narrow. We have tested no fluoride, whose gap may be several eV too narrow."], "caution": "Some of these results are doubtful; see the notes after them.", "values": {"magnetic_order": "antiferromagnetic", "kind_of_order_is_decided_in_this_method": true, "net_moment_μB_per_formula_unit": 0.0, "site_moments_μB": {"Co": [2.64, -2.64]}, "with_spin_orbit": {"sizes_of_spin_moments_μB": {"Co": 2.63}}, "without_it_on_the_same_k_points": {"sizes_of_spin_moments_μB": {"Co": 2.64}}, "list_of_orders": [{"order": "the ground state's order (spins opposed in all of the Co–Co pairs at 3.68 Å, all at 6.20 Å and none at 7.10 Å)", "energy_meV_per_magnetic_atom": -9.4}, {"order": "spins opposed in all of the Co–Co pairs at 3.68 Å, half at 6.20 Å and all at 7.10 Å", "energy_meV_per_magnetic_atom": -9.3}, {"order": "spins opposed in all of the Co–Co pairs at 3.68 Å, none at 6.20 Å and none at 7.10 Å", "energy_meV_per_magnetic_atom": -9.2}, {"order": "spins opposed in half of the Co–Co pairs at 3.68 Å, half at 6.20 Å and all at 7.10 Å", "energy_meV_per_magnetic_atom": -4.7}, {"order": "parallel spins", "energy_meV_per_magnetic_atom": 0}]}, "structure": {"cell": {"a": 7.102, "b": 7.363, "c": 10.155}, "sites": [["Fr", "4e", 0, 0.25, 0.6182], ["Co", "4a", 0, 0, 0], ["Al", "4c", 0.25, 0.25, 0.25], ["F", "4e", 0, 0.25, 0.294], ["F", "4e", 0, 0.25, 0.9213], ["F", "16j", 0.2108, 0.0769, 0.1284]], "relaxed_in": "r²SCAN+U (U = 2.3 eV on Co)", "starting_structure": "a guess, made by putting other elements into another crystal's structure, with its cell estimated from like compounds, by learned potentials and a fit to DFT's volumes"}, "ground_state": {"method": "r²SCAN+U", "program": "dft", "energy_above_hull_meV_per_atom": 0}, "notes_on_the_results": {"notes": ["By their coarse meshes of k-points, the list's energies can be several meV off.", "Spins are opposed in all of the Co–Co pairs at 3.68 Å. The spins form alternating (011) layers, 3.0 Å apart.", "This is the lowest state found from ten collinear starts. The list's distances and energies, per Co, are from rougher runs with fewer k-points, on the structure relaxed from parallel spins. With the full k-points, and relaxed only where that promised a gain, this state lies 9.4 meV per Co below parallel spins. Relaxing this order promised next to no gain, so its structure is the one to which the parallel start relaxed. The list leaves out further states, from −4.7 up.", "The electrons with a U may settle in several states, and this is the lowest that a search found in this cell."]}}